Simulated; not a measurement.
{"material": "amorphous SiO₂/largely crystalline HfO₂ with an oxide layer of 75% Sr and 25% Ti", "family": "dipole layers between amorphous silica and largely crystalline hafnia", "design": {"dopant": "Ti", "codopant": "Sr", "share": 75}, "added_cations_1e14_per_cm2": {"Sr": 5.44, "Ti": 1.81}, "method": "Learned potentials made this structure. NEP89 quenched the two films, and PET-MAD relaxed them, and then, with every mass set to 25 u, melted the middle of the stack at 5000 K, held it at 3200 K for 4.5 ps, cooled it to 1400 K in 9 ps and then to 100 K, and relaxed it. r²SCAN at 500 eV (PAW, Γ point, dipole correction) then relaxed it for up to 12 steps, towards 0.12 eV/Å. Atoms tagged 0 stayed where the potentials put them, and those tagged 2 moved as one body. The undoped stacks' and crystalline oxides' values were calculated beforehand in the DFT code, with the same PAW files. A threshold shift is the vacuum step of a blank, which is the same stack with a layer of HfO₂, less this stack's.", "check_against_measurements": "This method missed its check: for six elements, differences between mean shifts were 0.32 V off, where 0.25 was allowed and predicting no change gives 0.44. That supports a large change's direction, and not its size. The other quantities are unchecked. Measured with Sr alone, in other stacks: the most negative of five caps of unknown dose (Kirsch et al., Applied Physics Letters, 2008), whose shifts were 0.25 to 0.6 V in size (Sivasubramani et al., VLSI Symposium 2007). Measured with Ti alone, in other stacks: about +0.25 V for 1 nm of its oxide (Maeng et al., Applied Physics Letters 96, 082905, 2010).", "limits": "There is no silicon channel, gate metal or fixed charge, and the layer was put at the interface by hand. The potentials have no explicit long-range electrostatics. PET-MAD's energies favour large dipoles more than r²SCAN's do, so it probably exaggerates differences between layers. The slab's free faces can set its gap. The melt's height is fixed by an assumed volume for each oxide, which the added thickness mostly repeats.", "note": "This is one small glass. Its step scatters from glass to glass by 0.6 to 1.2 V, depending on the layer, so only the mean of many is a prediction. A state's shares are as the DFT code divides it among the atoms, and another division would give other shares.", "zero_of_the_shifts": "The blank only adds HfO₂ to HfO₂, which should shift nothing, yet its vacuum step lies 0.26 ± 0.05 V from that of the stack with no layer, for an unknown cause. So the zero of these shifts is unsure by about that much, and those from the blank were mostly more negative than the measured ones.", "threshold_shift_of_all_cells_V": {"mean": -0.927, "standard_error": 0.08, "cells": 128, "mean_from_the_stack_with_no_layer": -0.662}, "r2SCAN": {"vacuum_step_hafnia_less_silica_eV": -0.118, "slab_gap_eV": 2.819, "highest_filled_state_shares": {"Si": 0.0, "O": 0.91, "Hf": 0.01, "Sr": 0.08, "Ti": 0.0}, "lowest_empty_state_shares": {"Si": 0.0, "O": 0.22, "Hf": 0.04, "Sr": 0.01, "Ti": 0.73}, "threshold_shift_V": -1.421, "largest_force_left_eV_per_angstrom": 0.063, "dopants": {"Sr": {"effective_coordination_number": 5.29, "oxygen_bond_angstrom": 2.539, "share_of_its_oxygens_on_Si": 0.35, "share_of_its_oxygens_on_Hf": 0.7}, "Ti": {"effective_coordination_number": 4.13, "oxygen_bond_angstrom": 1.861, "share_of_its_oxygens_on_Si": 0.12, "share_of_its_oxygens_on_Hf": 0.75}}, "Si_O_Si_bridges": 45, "oxygens_on_one_Si": 7, "O_O_bonds": 0}, "structure_from_the_learned_potentials": {"cell_angstrom": [10.5, 10.5, 29.0], "elements": "Si O Si O O O O Si Si Si O Si Si O O O O O Si O O O Si Si O O Si O O Si Si O Si O O O O O Si O O Si O O O O O Si Si O O O O Si Si O O O O O O Si Si O O O O Si O Si O O O Hf Hf O Hf Hf O Hf Hf O O O O O O O O O Hf Hf Hf O O O O O O O Hf Hf Hf Hf O O O O Hf O O O Hf O O Hf O O O O O Hf O O O O O Hf O O O O Hf O Hf Hf Hf Hf O O O O O Hf O O O Sr O Sr Ti O Sr Sr O Sr Ti O Sr O O O", "tags": "111110010000110110011101010101100001001110000101001011000001110010111011222111211211211111222111121211121212111112122212112122121112111112111221111111111111111111", "positions_angstrom": [[6.284, 6.228, 9.681], [0.405, 8.7, 10.53], [2.082, 3.876, 10.68], [0.053, 1.431, 16.747], [7.256, 10.409, 9.883], [4.228, 0.771, 5.989], [3.615, 0.023, 8.343], [0.694, 7.269, 9.786], [8.544, 1.323, 6.105], [1.654, 8.799, 6.609], [7.317, 7.693, 6.086], [6.32, 3.353, 6.141], [10.137, 5.069, 11.723], [6.987, 2.893, 10.158], [10.498, 6.438, 8.53], [6.654, 5.364, 11.156], [0.334, 6.376, 11.088], [3.289, 8.769, 6.44], [4.272, 9.977, 6.958], [7.055, 7.655, 10.351], [0.839, 3.98, 11.686], [9.626, 5.544, 13.176], [1.027, 1.058, 5.82], [5.731, 3.129, 9.129], [3.034, 5.487, 8.006], [4.108, 0.397, 11.775], [7.544, 6.204, 6.728], [3.09, 5.149, 10.698], [8.376, 9.32, 7.969], [4.801, 9.853, 12.857], [7.525, 3.972, 11.228], [3.107, 3.1, 7.115], [0.102, 6.146, 6.95], [7.594, 2.522, 5.556], [7.888, 10.376, 5.689], [7.601, 3.321, 12.712], [9.104, 5.886, 6.421], [1.35, 9.315, 8.151], [3.512, 1.441, 10.735], [9.779, 0.367, 9.924], [2.292, 7.325, 9.636], [2.081, 4.222, 7.65], [1.308, 1.248, 7.426], [0.946, 4.78, 6.643], [2.177, 1.953, 5.042], [2.887, 2.724, 11.567], [8.712, 1.345, 7.749], [7.227, 9.127, 10.914], [7.343, 9.203, 6.689], [6.665, 4.953, 6.148], [7.902, 3.537, 15.356], [1.139, 9.95, 5.562], [6.212, 9.368, 12.143], [3.419, 6.162, 9.435], [8.544, 0.18, 8.873], [5.803, 9.532, 7.081], [6.145, 2.661, 7.619], [0.892, 7.412, 6.3], [7.179, 6.339, 8.307], [9.005, 4.443, 10.781], [1.585, 3.669, 9.142], [8.467, 2.829, 14.005], [2.012, 0.276, 8.537], [4.918, 3.121, 5.304], [5.436, 4.705, 9.126], [10.025, 1.533, 5.46], [2.116, 0.863, 10.04], [10.076, 9.917, 11.227], [4.535, 2.164, 9.707], [3.613, 2.255, 5.815], [4.792, 6.957, 9.682], [8.668, 9.259, 11.753], [1.895, 9.756, 22.109], [8.901, 8.085, 23.24], [0.162, 5.648, 21.631], [9.328, 7.265, 17.766], [8.904, 2.752, 21.027], [0.141, 0.894, 14.454], [8.91, 4.659, 22.137], [3.637, 5.425, 17.844], [5.344, 7.976, 19.442], [7.152, 6.84, 23.367], [7.1, 6.563, 19.622], [7.245, 1.192, 20.819], [5.399, 1.693, 22.814], [1.898, 1.856, 14.715], [1.829, 1.65, 18.933], [0.222, 3.959, 16.266], [6.409, 7.492, 15.021], [3.492, 1.29, 17.005], [3.642, 0.358, 22.646], [7.143, 0.357, 22.658], [5.398, 8.094, 23.233], [3.485, 9.072, 19.598], [3.664, 3.714, 20.575], [0.059, 6.493, 15.714], [7.024, 9.085, 19.84], [3.653, 9.28, 23.95], [8.878, 4.499, 17.971], [8.902, 1.689, 22.83], [0.062, 0.328, 18.887], [2.874, 3.574, 13.982], [3.813, 0.564, 18.846], [3.662, 5.652, 21.63], [3.595, 6.33, 19.694], [1.9, 1.693, 22.812], [7.162, 3.736, 20.604], [1.89, 7.186, 21.433], [8.918, 2.723, 17.105], [3.571, 1.19, 20.827], [5.226, 4.427, 17.582], [8.837, 9.907, 18.38], [1.906, 2.732, 20.997], [5.412, 4.666, 22.127], [5.41, 9.891, 18.135], [0.14, 0.355, 22.657], [5.392, 7.185, 21.427], [3.651, 6.838, 23.37], [8.571, 1.198, 14.21], [0.147, 9.275, 23.958], [4.888, 7.148, 17.653], [7.098, 0.48, 18.841], [7.141, 9.278, 23.958], [1.812, 6.939, 17.65], [1.911, 4.663, 22.128], [0.152, 6.834, 23.376], [5.397, 1.785, 19.157], [7.166, 5.65, 21.629], [0.266, 6.288, 19.705], [0.337, 10.487, 12.534], [0.157, 1.133, 20.817], [5.4, 9.758, 22.098], [1.894, 2.572, 16.976], [1.31, 9.489, 17.795], [0.097, 5.568, 17.773], [8.776, 8.056, 19.515], [5.421, 2.764, 21.018], [1.897, 8.088, 23.238], [10.088, 3.062, 13.928], [9.04, 1.928, 19.022], [0.162, 3.696, 20.623], [8.904, 7.182, 21.432], [8.895, 9.752, 22.112], [1.79, 7.927, 19.464], [0.138, 9.007, 19.97], [3.926, 8.503, 13.032], [1.893, 4.289, 18.194], [5.418, 2.572, 15.995], [2.206, 8.339, 15.33], [7.722, 9.364, 14.401], [0.829, 8.354, 16.354], [1.783, 5.263, 13.895], [4.505, 8.902, 15.941], [5.463, 6.341, 13.199], [7.332, 1.486, 17.074], [1.626, 7.923, 13.042], [0.159, 5.01, 14.678], [10.31, 9.529, 15.192], [7.065, 6.005, 17.04], [4.685, 4.012, 13.747], [5.266, 0.026, 14.237], [3.099, 3.896, 15.938]]}, "structure_after_r2SCAN": {"cell_angstrom": [10.5, 10.5, 29.0], "elements": "Si O Si O O O O Si Si Si O Si Si O O O O O Si O O O Si Si O O Si O O Si Si O Si O O O O O Si O O Si O O O O O Si Si O O O O Si Si O O O O O O Si Si O O O O Si O Si O O O Hf Hf O Hf Hf O Hf Hf O O O O O O O O O Hf Hf Hf O O O O O O O Hf Hf Hf Hf O O O O Hf O O O Hf O O Hf O O O O O Hf O O O O O Hf O O O O Hf O Hf Hf Hf Hf O O O O O Hf O O O Sr O Sr Ti O Sr Sr O Sr Ti O Sr O O O", "tags": "111110010000110110011101010101100001001110000101001011000001110010111011222111211211211111222111121211121212111112122212112122121112111112111221111111111111111111", "positions_angstrom": [[6.268, 6.297, 9.663], [0.441, 8.691, 10.518], [2.037, 3.867, 10.666], [-0.372, 1.441, 16.542], [7.253, 10.453, 9.872], [4.228, 0.771, 5.989], [3.615, 0.023, 8.343], [0.678, 7.252, 9.783], [8.544, 1.323, 6.105], [1.654, 8.799, 6.609], [7.317, 7.693, 6.086], [6.32, 3.353, 6.141], [10.019, 5.021, 11.625], [6.894, 2.882, 10.063], [10.498, 6.438, 8.53], [6.686, 5.392, 11.048], [0.223, 6.35, 11.045], [3.289, 8.769, 6.44], [4.272, 9.977, 6.958], [6.968, 7.726, 10.336], [0.8, 4.002, 11.692], [9.29, 5.499, 12.975], [1.027, 1.058, 5.82], [5.633, 3.16, 9.084], [3.034, 5.487, 8.006], [4.11, 0.424, 11.733], [7.544, 6.204, 6.728], [3.064, 5.119, 10.7], [8.376, 9.32, 7.969], [4.802, 9.906, 12.841], [7.462, 3.952, 11.104], [3.107, 3.1, 7.115], [0.102, 6.146, 6.95], [7.594, 2.522, 5.556], [7.888, 10.376, 5.689], [7.333, 3.303, 12.569], [9.104, 5.886, 6.421], [1.35, 9.315, 8.151], [3.467, 1.458, 10.725], [9.808, 0.355, 9.872], [2.277, 7.276, 9.68], [2.081, 4.222, 7.65], [1.308, 1.248, 7.426], [0.946, 4.78, 6.643], [2.177, 1.953, 5.042], [2.807, 2.713, 11.56], [8.712, 1.345, 7.749], [7.21, 9.183, 10.932], [7.343, 9.203, 6.689], [6.665, 4.953, 6.148], [7.499, 3.435, 15.177], [1.139, 9.95, 5.562], [6.222, 9.46, 12.162], [3.424, 6.127, 9.443], [8.544, 0.18, 8.873], [5.803, 9.532, 7.081], [6.145, 2.661, 7.619], [0.892, 7.412, 6.3], [7.179, 6.339, 8.307], [8.984, 4.276, 10.652], [1.548, 3.675, 9.127], [8.161, 2.764, 13.851], [2.012, 0.276, 8.537], [4.918, 3.121, 5.304], [5.341, 4.739, 9.09], [10.025, 1.533, 5.46], [2.087, 0.849, 10.036], [10.065, 9.9, 11.172], [4.418, 2.222, 9.655], [3.613, 2.255, 5.815], [4.759, 6.983, 9.68], [8.684, 9.222, 11.655], [1.356, 9.66, 21.868], [8.362, 7.989, 22.998], [-0.377, 5.552, 21.39], [8.703, 7.121, 17.561], [8.366, 2.664, 20.805], [-0.124, 0.931, 14.27], [8.372, 4.563, 21.895], [3.173, 5.304, 17.623], [4.831, 7.872, 19.213], [6.613, 6.744, 23.126], [6.556, 6.482, 19.398], [6.718, 1.106, 20.588], [4.86, 1.597, 22.572], [1.581, 1.978, 14.562], [1.309, 1.587, 18.725], [-0.218, 4.003, 16.065], [6.19, 7.527, 15.06], [3.015, 1.311, 16.816], [3.103, 0.261, 22.405], [6.604, 0.261, 22.416], [4.86, 7.997, 22.991], [3.003, 8.994, 19.4], [3.132, 3.631, 20.329], [-0.408, 6.569, 15.537], [6.52, 9.016, 19.597], [3.115, 9.183, 23.708], [8.427, 4.375, 17.802], [8.363, 1.593, 22.588], [-0.435, 0.241, 18.651], [2.524, 3.747, 13.88], [3.296, 0.473, 18.613], [3.123, 5.556, 21.388], [3.065, 6.278, 19.468], [1.362, 1.597, 22.57], [6.625, 3.645, 20.362], [1.351, 7.09, 21.191], [8.461, 2.634, 16.907], [3.059, 1.107, 20.584], [4.757, 4.286, 17.472], [8.336, 9.8, 18.05], [1.369, 2.651, 20.756], [4.873, 4.57, 21.885], [4.91, 9.803, 17.877], [-0.398, 0.259, 22.415], [4.853, 7.089, 21.186], [3.112, 6.742, 23.129], [8.308, 1.138, 14.025], [-0.392, 9.179, 23.716], [4.376, 7.023, 17.423], [6.591, 0.392, 18.632], [6.602, 9.182, 23.717], [1.293, 6.905, 17.443], [1.372, 4.567, 21.887], [-0.387, 6.738, 23.135], [4.901, 1.674, 18.911], [6.628, 5.553, 21.388], [-0.277, 6.247, 19.482], [0.317, 10.515, 12.453], [-0.385, 1.04, 20.572], [4.862, 9.662, 21.856], [1.434, 2.586, 16.815], [0.929, 9.47, 17.604], [-0.416, 5.543, 17.58], [8.263, 7.966, 19.287], [4.883, 2.673, 20.784], [1.359, 7.992, 22.997], [9.765, 3.055, 13.758], [8.491, 1.798, 18.792], [-0.382, 3.608, 20.384], [8.366, 7.086, 21.19], [8.356, 9.656, 21.871], [1.315, 7.858, 19.26], [-0.379, 8.937, 19.703], [3.942, 8.533, 12.996], [1.382, 4.241, 18.059], [4.979, 2.441, 15.813], [1.9, 8.303, 15.106], [7.476, 9.578, 15.236], [0.521, 8.34, 16.127], [1.416, 5.43, 13.822], [4.169, 8.786, 15.72], [5.532, 6.426, 13.131], [6.904, 1.297, 16.787], [1.669, 7.892, 12.803], [-0.231, 5.096, 14.534], [10.023, 9.59, 15.092], [6.582, 5.856, 16.907], [4.331, 4.227, 13.709], [5.101, 0.105, 14.255], [2.655, 4.011, 15.847]]}, "run_times": ["melt and quench of 2 cells with the learned potential PET-MAD, 64 runs (162 atoms): 2,042 to 5,028 s each on 4 vCPUs (AMD EPYC, Intel Xeon).", "r²SCAN relaxation, 128 runs (162 atoms): 118 to 1,230 s each on 16 vCPUs (AMD EPYC, Intel Xeon).", "HSE06 single point, 4 runs (162 atoms): 370 to 527 s each on 16 vCPUs (AMD EPYC)."]}